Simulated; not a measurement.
{"formula": "Rb5GaCl6", "space_group": "C2/m", "property": "relaxed structure and formation energy", "method": {"name": "r²SCAN+rVV10", "program": "dft"}, "notes": ["A learned potential took the relaxation's first steps, and DFT finished it. No distortion of lower symmetry was looked for, except any that an order of spins or orbitals brings, so the crystal may be unstable against one.", "The hull is built from a list of measured and predicted phases of these elements, in the same method. Most of those were relaxed by a learned potential and then loosely by DFT, which in a few left the potential's cell as it was.", "A label such as Rb1 counts that element's sites, in the structure's order.", "The formation energy is relative to bcc Rb, α-Ga and Cl₂ molecules.", "Our list of phases has no other structure of this formula, so none was compared.", "The gap of a halide in r²SCAN+rVV10 is typically 25 to 35% too narrow, by our tests."], "structure": {"cell": {"a": 7.908, "b": 13.697, "c": 7.904, "beta": 109.5}, "sites": [["Rb", "2a", 0, 0, 0], ["Rb", "4g", 0, 0.3316, 0], ["Rb", "4h", 0, 0.1663, 0.5], ["Ga", "2d", 0, 0.5, 0.5], ["Cl", "4i", 0.2613, 0, 0.7427], ["Cl", "8j", 0.241, 0.3397, 0.7424]], "relaxed_in": "r²SCAN+rVV10", "before_relaxation": {"source": "a calculated one from the Alexandria database", "space_group": "C2/m", "cell": {"a": 8.091, "b": 14.013, "c": 8.08, "beta": 109.51}, "sites": [["Rb", "2a", 0, 0, 0], ["Rb", "4g", 0, 0.3335, 0], ["Rb", "4h", 0, 0.167, 0.5], ["Ga", "2d", 0, 0.5, 0.5], ["Cl", "4i", 0.2615, 0, 0.7393], ["Cl", "8j", 0.2419, 0.3397, 0.7436]]}}, "values": {"formation_energy_eV_per_atom": -2.006, "energy_above_hull_meV_per_atom": 73, "cohesive_energy_eV_per_atom": 3.26, "band_gap_eV": 4.58, "gap_is_direct": true, "least_direct_gap_eV": 4.58, "density_g_per_cm3": 2.92, "volume_Å3_per_atom": 33.63, "magnetic_order": "none", "dimensions_of_bonding": 3, "is_polar": false, "nearest_neighbours_Å": {"Ga–Cl": 3.11, "Rb–Cl": 3.22}, "neighbours": {"Rb1": "6 Cl (4 at 3.22 and 2 at 3.35 Å) [RbCl₆ octahedron, angles 86 to 94°]", "Rb2": "6 Cl (2 at 3.22, 2 at 3.23 and 2 at 3.33 Å) [RbCl₆ octahedron, angles 86 to 92°]", "Rb3": "6 Cl at 3.24 Å [RbCl₆ octahedron, angles 86 to 92°]", "Ga": "6 Cl at 3.11 Å [GaCl₆ octahedron]", "Cl1": "1 Ga at 3.11 Å and 5 Rb (2 at 3.23, 2 at 3.24 and 1 at 3.35 Å)", "Cl2": "1 Ga at 3.11 Å and 5 Rb (2 at 3.22, 2 at 3.24 and 1 at 3.33 Å)"}, "lowest_mixture_of_other_formulas": [{"formula": "RbCl", "space_group": "Pm-3m", "share_of_atoms": 0.75, "formation_energy_eV_per_atom": -2.282, "structure_is_from": "the Materials Project"}, {"formula": "RbGaCl3", "space_group": "P-1", "share_of_atoms": 0.208, "formation_energy_eV_per_atom": -1.769, "structure_is_by_analogy": true}, {"formula": "Ga", "share_of_atoms": 0.042}], "energy_above_that_mixture_meV_per_atom": 73}, "notes_on_the_results": {"notes": ["The RbCl in the mixture lies 5 meV per atom below its usual form, which is in space group Fm-3m (COD 9009736).", "No moments survive from a start with parallel spins.", "The band gap is direct, at the zone-boundary point k = (0, 0, 0.5). Here k is in the reciprocal axes of the conventional cell."], "on_the_method": {"known_error": "On compounds with a large volume per atom in our tests, it missed measured formation enthalpies by 0.06 eV per atom and volumes by 1.7% on average. Its competing phases and elements may have used any of our builds. Put on one zero, their energies agreed within 0.13 meV per atom in nine of ten, but about one magnetic run in fifty ended in another state."}}, "run_times": {"relaxation_and_ground_state": ["The learned potential PET-MAD, first guess at the structure, which DFT may not use (12 atoms): 11 s on 4 vCPUs (AMD EPYC).", "r²SCAN+rVV10 single point (12 atoms, 3×3×3 k-mesh, spin-polarised): 18 s on 4 vCPUs (Intel Xeon).", "r²SCAN+rVV10 relaxation, 2 runs (12 atoms): 12 s (3×3×3 k-mesh, 5 steps) and 12 s (96 k-points, 2 steps) on 16 vCPUs (Intel Xeon).", "r²SCAN+rVV10 single point with band energies, 2 runs (12 atoms, 3×3×3 k-mesh): 11 s (bands at 81 k-points) and 13 s (bands at 53 k-points) on 16 vCPUs (Intel Xeon).", "Together these used 15 vCPU-minutes."]}}